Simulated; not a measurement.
{"formula": "Ba3W2O9", "space_group": "R-3m", "property": "effective masses", "method": {"name": "r²SCAN without spin–orbit coupling or phonons, as the bare bands' conductivity masses, averaged over each edge's carriers at 300 K", "program": "The DFT code and BoltzTraP2 26.3.1", "known_error": "We have no test on bands as narrow as its holes', whose masses depend strongly on the functional, and whose real carriers often hop as small polarons, while in our tests the electrons' masses of 12 semiconductors were 8% off HSE06's."}, "notes": ["A carrier's mass is the harmonic mean over directions.", "The distance to the next band is the least at one k-point, among the states within 0.1 eV of the edge.", "Spin–orbit coupling on its heavy atoms can change the masses markedly.", "Coordinates of k are in the reciprocal axes of the conventional cell.", "The remaining notes are on the crystal's structure and ground state.", "In a wide-gap oxide of Ti, V, Nb, Ta, Mo or W, the gap in r²SCAN is typically 0 to 15% below the measured edge of absorption, by our tests."], "structure": {"cell": {"a": 5.742, "c": 20.9}, "sites": [["Ba", "3a", 0, 0, 0], ["Ba", "6c", 0, 0, 0.2122], ["W", "6c", 0, 0, 0.3944], ["O", "9e", 0.5, 0, 0], ["O", "18h", 0.1584, 0.8416, 0.5624]], "relaxed_in": "r²SCAN", "starting_structure": "a calculated one from the Open Quantum Materials Database"}, "values": {"electron_mass_mₑ": 1.2, "electron_masses_by_direction_mₑ": {"in the ab plane": 0.98, "along c": 1.8}, "electron_density_of_states_mass_mₑ": 1.1, "effective_density_of_conduction_states_at_300_K_per_cm3": 2.9e+19, "conduction_bottom_at": "Γ", "distance_to_the_next_conduction_band_eV": 0.26, "hole_mass_mₑ": 4.2, "hole_masses_by_direction_mₑ": {"in the ab plane": 4.0, "along c": 4.8}, "hole_density_of_states_mass_mₑ": 13, "effective_density_of_valence_states_at_300_K_per_cm3": 1.1e+21, "valence_top_at": "near k = (0.29, 0, 0.2)", "distance_to_the_next_valence_band_eV": 0.0}, "ground_state": {"method": "r²SCAN", "program": "dft", "energy_above_hull_meV_per_atom": 0, "magnetic_order": "none"}, "run_times": {"this_property": ["r²SCAN single point with band energies, 2 runs (14 atoms, 4×4×4 k-mesh): 6 s (bands at 1 k-point) and 12 s (bands at 32 k-points) on 4 vCPUs (AMD EPYC).", "r²SCAN single point with band energies, 4 runs (14 atoms, 4×4×4 k-mesh): from 9 s to 17 s (both of those: bands at 320 k-points) on 16 vCPUs (AMD EPYC), summing to 46 s.", "BoltzTraP2, band interpolation and Boltzmann transport (14 atoms, 9 bands, 463 irreducible k-points): 7 s on 4 vCPUs (AMD EPYC).", "Together these used 14 vCPU-minutes."]}}